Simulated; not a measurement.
{"material": "amorphous Si₇₁Y₂₀La₉ oxynitride with 32% N", "family": "silicate glasses and oxynitrides", "design": {"base": "Si", "second": "Y", "second_percent": 20, "third": "La", "third_percent": 9, "fourth": null, "fourth_percent": 0, "nitrogen": 32}, "nominal_atomic_percent": {"La": 3.46, "N": 19.69, "O": 41.84, "Si": 27.32, "Y": 7.69}, "method": "One cell of this glass, which learned potentials quenched from the melt and DFT then relaxed. One cell's values scatter about the glass's. Springs kept the hot anions from pairing. So fast a quench leaves more disorder than a real glass has, and the composition may really crystallise or unmix. VASP then calculated the cells in r²SCAN+rVV10 at one k-point, without spin. A cell counts as relaxed if no force is over 0.15 eV/Å. A learned potential proposes how the ions follow a strain or a field, and directions in which it slides are pinned. That can leave one cell's modulus a fifth too high. The moduli are Voigt's averages, an upper bound. Neighbours are counted within 1.32 times the cation's usual distance to its three nearest anions, and their means are over the cations. The mean bond length averages each kind of bond's median. The formation energy is from the elements' crystals and molecules, whose runs had their own cutoff and k-meshes, with no correction. The electrons' responses are plain r²SCAN's. The spectrum is of independent electrons on a finer mesh, with the empty bands raised by HSE06's shift. Tauc's line is fitted where α is 30,000 to 200,000 per cm, and no gap is given where it ends well below the cells' lowest transitions. The index is at 633 nm, from ε∞ in a finite field, with that spectrum's dispersion.", "check_against_measurements": {"summary": "Against measurements on dense films and bulk glasses of oxides and oxynitrides, this method's mean error, and its root-mean-square error in a change, were: density 1% low and 5% (45 cases); Young's modulus 18% low and 21% (29 cases); index 1% high and 3% (34 cases); dielectric constant κ 3% low and 37% (76 cases); Tauc gap 13% low and 23% (31 cases, and 1 with no value). Over amorphous materials of all sorts, they were 1% high and 2% for 50 bond lengths, and 1% high and 13% for 53 coordination numbers. No formation energy or thermal conductivity was compared.", "properties": {"density": {"bar": "met", "least_change_taken_as_resolved": "12%"}, "Young's modulus": {"bar": "missed, with an error in a change of 21% (23% among films), against a bar of 11% and 64% for predicting no change", "least_change_taken_as_resolved": "26%"}, "refractive index": {"bar": "missed, with an error in a change of 4.1% among films, against a bar of 3.5% and 19% for predicting no change", "least_change_taken_as_resolved": "7%"}, "dielectric constant κ": {"bar": "missed, with an error in a change of 37% (45% among films), against a bar of 15% and 90% for predicting no change", "least_change_taken_as_resolved": "45%"}, "Tauc gap": {"bar": "missed, with an error in a change of 23%, against a bar of 9% and 39% for predicting no change", "least_change_taken_as_resolved": "26%"}, "mean bond length": {"bar": "missed, with an error in a change of 2.7% among films, against a bar of 2% and 22% for predicting no change", "least_change_taken_as_resolved": "4%"}, "mean coordination number": {"bar": "missed, with an error in a change of 13% (15% among films), against a bar of 10% and 69% for predicting no change", "least_change_taken_as_resolved": "17%"}}}, "atoms_in_the_cell": {"La": 3, "N": 20, "O": 41, "Si": 28, "Y": 7}, "density_g_per_cm3": 3.423, "youngs_modulus_gpa": 95.797, "mean_coordination": 4.474, "mean_bond_length_angstrom": 1.927, "formation_energy_ev_per_atom": -2.498, "static_dielectric_constant": 8.993, "refractive_index": 1.796, "tauc_gap_ev": 5.02, "bulk_modulus_gpa": 72.473, "shear_modulus_gpa": 37.43, "electronic_dielectric_constant": 3.151, "hse06_gap_between_levels_at_gamma_ev": 4.131, "failures": [], "structure_from_the_learned_potential": {"cubic_cell_side_angstrom": 11.019, "positions_angstrom": {"La": [[2.097, 10.133, 9.61], [6.949, 2.921, 3.529], [10.344, 4.871, 9.655]], "N": [[10.403, 8.168, 2.052], [1.265, 10.064, 2.473], [4.448, 8.89, 3.012], [7.314, 9.225, 4.046], [4.366, 1.754, 7.049], [9.774, 2.866, 2.1], [2.048, 7.374, 2.252], [8.878, 4.931, 3.503], [4.723, 6.829, 1.291], [4.912, 10.608, 5.046], [9.047, 2.3, 4.884], [8.444, 4.566, 7.965], [6.396, 10.444, 0.357], [3.174, 4.815, 2.771], [5.288, 7.892, 5.597], [6.004, 5.259, 3.309], [9.624, 2.414, 10.239], [8.261, 8.632, 0.317], [8.357, 1.839, 7.606], [2.301, 1.981, 2.466]], "O": [[2.947, 5.413, 6.64], [3.663, 0.294, 0.116], [7.933, 6.998, 2.188], [5.434, 0.764, 9.32], [9.645, 6.133, 0.302], [0.53, 4.309, 6.574], [1.39, 5.591, 8.971], [3.896, 10.043, 7.45], [0.467, 5.235, 2.063], [7.81, 8.478, 6.621], [7.184, 0.632, 5.481], [2.776, 8.867, 5.193], [8.516, 10.995, 9.694], [4.641, 2.701, 3.343], [8.633, 7.064, 8.719], [9.856, 6.741, 6.483], [6.895, 5.624, 10.046], [2.611, 3.422, 5.0], [6.236, 6.188, 7.616], [6.633, 0.427, 2.92], [10.02, 9.075, 7.913], [8.69, 0.673, 1.304], [0.042, 3.677, 4.011], [0.294, 0.998, 0.887], [4.299, 9.268, 9.926], [9.695, 10.95, 6.045], [3.949, 2.923, 9.708], [6.807, 9.175, 9.038], [4.957, 4.271, 0.884], [1.191, 10.181, 7.037], [1.441, 5.812, 4.513], [6.381, 2.092, 1.102], [0.19, 8.679, 5.272], [6.084, 3.254, 8.506], [0.023, 0.909, 3.568], [1.287, 8.761, 0.012], [1.816, 7.723, 7.37], [10.635, 0.591, 8.418], [3.8, 6.645, 8.747], [7.484, 6.589, 4.894], [6.83, 3.734, 5.999]], "Si": [[9.855, 1.774, 0.766], [1.765, 5.813, 2.897], [1.502, 8.768, 6.151], [3.073, 3.123, 3.461], [9.13, 7.826, 7.364], [3.654, 7.771, 2.135], [4.4, 0.227, 6.539], [4.979, 10.658, 10.411], [4.848, 2.118, 8.601], [7.406, 3.315, 7.513], [8.615, 1.191, 6.04], [10.226, 2.289, 3.732], [7.063, 0.678, 1.318], [6.509, 10.678, 4.365], [4.744, 5.304, 2.106], [10.611, 10.436, 7.298], [9.234, 1.284, 9.056], [1.187, 0.71, 2.29], [2.4, 6.311, 7.993], [0.947, 8.639, 1.61], [1.778, 4.662, 5.664], [7.678, 9.717, 10.254], [6.978, 8.112, 5.275], [10.25, 4.409, 2.696], [9.212, 7.486, 1.068], [7.585, 5.943, 3.359], [7.528, 5.863, 8.603], [4.3, 9.005, 4.69]], "Y": [[5.206, 8.307, 8.054], [4.129, 2.246, 0.959], [5.349, 5.493, 5.709], [9.589, 4.768, 5.798], [4.897, 5.034, 9.904], [6.424, 8.524, 1.765], [10.279, 9.682, 3.688]]}}, "structure_relaxed_by_dft": {"cubic_cell_side_angstrom": 11.024, "positions_angstrom": {"La": [[2.099, 10.097, 9.607], [6.96, 2.919, 3.527], [10.356, 4.875, 9.656]], "N": [[10.4, 8.169, 2.063], [1.255, 10.07, 2.468], [4.443, 8.902, 3.012], [7.317, 9.227, 4.046], [4.355, 1.771, 7.042], [9.781, 2.863, 2.102], [2.048, 7.375, 2.265], [8.874, 4.941, 3.489], [4.717, 6.831, 1.291], [4.922, 10.609, 5.055], [9.063, 2.303, 4.891], [8.446, 4.572, 7.996], [6.412, 10.451, 0.347], [3.179, 4.822, 2.792], [5.294, 7.892, 5.586], [6.004, 5.268, 3.314], [9.626, 2.415, 10.245], [8.273, 8.631, 0.315], [8.366, 1.839, 7.611], [2.317, 1.977, 2.477]], "O": [[2.938, 5.413, 6.648], [3.67, 0.296, 0.098], [7.92, 7.015, 2.189], [5.447, 0.769, 9.314], [9.628, 6.102, 0.338], [0.509, 4.308, 6.585], [1.4, 5.595, 8.986], [3.905, 10.052, 7.463], [0.476, 5.233, 2.065], [7.826, 8.484, 6.622], [7.195, 0.642, 5.466], [2.775, 8.867, 5.195], [8.538, 10.994, 9.703], [4.656, 2.714, 3.362], [8.636, 7.076, 8.73], [9.87, 6.74, 6.492], [6.85, 5.679, 10.043], [2.598, 3.425, 5.006], [6.256, 6.198, 7.587], [6.637, 0.416, 2.913], [10.036, 9.078, 7.92], [8.709, 0.663, 1.322], [0.027, 3.697, 4.015], [0.309, 1.014, 0.887], [4.319, 9.26, 9.937], [9.699, 10.95, 6.045], [3.944, 2.923, 9.716], [6.82, 9.192, 9.028], [4.952, 4.264, 0.892], [1.197, 10.181, 7.032], [1.432, 5.816, 4.527], [6.401, 2.092, 1.108], [0.177, 8.695, 5.261], [6.084, 3.257, 8.507], [0.03, 0.914, 3.573], [1.29, 8.745, 0.021], [1.805, 7.722, 7.366], [10.644, 0.593, 8.418], [3.804, 6.656, 8.743], [7.497, 6.59, 4.896], [6.861, 3.745, 6.003]], "Si": [[9.867, 1.773, 0.765], [1.766, 5.819, 2.908], [1.495, 8.767, 6.142], [3.08, 3.127, 3.472], [9.141, 7.83, 7.373], [3.649, 7.777, 2.139], [4.4, 0.236, 6.544], [4.992, 10.663, 10.402], [4.844, 2.124, 8.6], [7.417, 3.317, 7.528], [8.621, 1.191, 6.042], [10.239, 2.294, 3.735], [7.08, 0.672, 1.315], [6.512, 10.682, 4.366], [4.744, 5.308, 2.112], [10.623, 10.442, 7.297], [9.24, 1.285, 9.06], [1.196, 0.709, 2.294], [2.402, 6.318, 7.994], [0.943, 8.636, 1.624], [1.763, 4.66, 5.676], [7.692, 9.715, 10.253], [6.985, 8.114, 5.28], [10.244, 4.421, 2.678], [9.216, 7.483, 1.075], [7.579, 5.95, 3.357], [7.524, 5.877, 8.609], [4.297, 9.01, 4.692]], "Y": [[5.217, 8.3, 8.058], [4.138, 2.237, 0.966], [5.352, 5.483, 5.71], [9.58, 4.773, 5.788], [4.871, 5.039, 9.922], [6.427, 8.534, 1.765], [10.256, 9.698, 3.687]]}}, "run_times": ["melt and quench on the learned potential PET-MAD-S 1.6 (with VASP's single points, to correct its pressure), 6 runs (96 to 101 atoms): 3,329 to 4,010 s each on 4 vCPUs (Intel Xeon).", "r²SCAN+rVV10 relaxation in VASP, 6 runs (96 to 101 atoms): 235 to 679 s each on 16 vCPUs (AMD EPYC, Intel Xeon).", "r²SCAN response to a field in VASP, 4 runs (99 to 101 atoms): 1,369 to 2,401 s each on 16 vCPUs (AMD EPYC, Intel Xeon).", "r²SCAN response to a field in VASP (again, by damped steps, as the Born charges had missed their sum rule) (101 atoms): 3,091 s on 16 vCPUs (AMD EPYC).", "r²SCAN+rVV10 force constants in VASP, 4 runs (99 to 101 atoms): 530 to 1,521 s each on 16 vCPUs (AMD EPYC, Intel Xeon).", "r²SCAN+rVV10 elastic constants in VASP, 6 runs (96 to 101 atoms): 715 to 1,298 s each on 16 vCPUs (AMD EPYC, Intel Xeon).", "HSE06 levels in VASP, 4 runs (99 to 101 atoms): 227 to 305 s each on 16 vCPUs (AMD EPYC).", "r²SCAN optical spectrum in VASP, 4 runs (99 to 101 atoms): 486 to 620 s each on 16 vCPUs (Intel Xeon)."]}